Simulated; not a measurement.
{"formula": "Ca4Ga2Ge5", "space_group": "P2/m", "property": "optical response and colour of a metal", "method": {"name": "r²SCAN", "program": "dft", "known_error": "In our tests on 21 metals, its reflectance near 633 nm missed the measured one by 4 percentage points in the median, but by 19 to 28 in copper, TiN and AuAl₂, and in an earlier test by 38 in VN."}, "notes": ["The spectrum is that of independent particles, without local fields or spin–orbit coupling. The free electrons' damping isn't calculated, but taken as 0.1 eV. The transitions between bands are smeared by 0.1 eV, and their lifetimes, which would smooth peaks and dips, are left out.", "A reflectance is a flat surface's at normal incidence, and the colour is that of its mirror reflection in daylight. They and ε are means over polarisations. The film is free-standing and has that mean ε, and the sunlight is AM1.5G. The sphere is far smaller than the wavelength, and a value for a range is a mean over photon energy. The dip is the lowest clear local minimum from 390 to 750 nm, and its place is only rough.", "The lowest plasmon is taken as the first energy at which ε₁ rises through zero with an ε₂ under 2, or under 5 if that zero is sharp. The strongest peak of energy loss can lie far higher. Over 8 eV ε₁ often grazes zero, so the plasmon can be many eV wide, and another zero could have counted. Its energy hasn't been tested against measurement."], "structure": {"cell": {"a": 7.108, "b": 4.426, "c": 8.056, "beta": 92.44}, "sites": [["Ca", "2m", 0.2292, 0, 0.3612], ["Ca", "2m", 0.2677, 0, 0.8703], ["Ga", "2n", 0.4194, 0.5, 0.6257], ["Ge", "1b", 0, 0.5, 0], ["Ge", "2n", 0.0772, 0.5, 0.6481], ["Ge", "2n", 0.3883, 0.5, 0.1148]], "relaxed_in": "r²SCAN", "starting_structure": "a calculated one from the Alexandria database"}, "values": {"unscreened_plasma_energy_of_free_electrons_eV": 3.47, "least_unscreened_plasma_energy_over_polarisations_eV": 3.19, "polarisation_of_plasmon_and_onset": "in the direction in which the crystal conducts best", "lowest_plasmon_eV": 13.43, "interband_onset_eV": null, "reflectance_percent": {"450 nm": 51, "550 nm": 50, "633 nm": 44, "650 nm": 43}, "permittivity_at_633_nm": {"ε1": 3.7, "ε2": 18}, "dip_in_reflectance": {"wavelength_nm": 720, "reflectance_percent": 42}, "interband_ε2": {"0.5 eV": 40, "0.75 eV": 24, "1 eV": 17, "1.25 eV": 21, "1.5 eV": 20, "2 eV": 17, "3 eV": 11, "5 eV": 7.3}, "colour_CIELAB": {"L*": 75, "a*": -5, "b*": -2, "C*": 5}, "sunlight_absorbed_by_an_opaque_piece_percent": 49, "daylight_through_a_10_nm_film_percent": 24, "width_of_hyperbolic_range_eV": 0.0, "absorption_of_a_small_sphere_in_water_um2_per_um3": {"400 to 700 nm": 13, "700 to 1350 nm": 8.6}, "mean_interband_ε2_from_800_to_2500_nm": 23}, "ground_state": {"method": "r²SCAN", "program": "dft", "energy_above_hull_meV_per_atom": 62, "magnetic_order": "none"}, "notes_on_the_results": {"notes": ["The free electrons' plasma energy is 3.47 eV (3.7 at 18° from c, 3.5 along b and 3.2 at 16° from a). The plasmon is given for light polarised in the direction in which the crystal conducts best. That polarisation's ε₁ first rises through zero at 1.06 eV, but with an ε₂ of 27 that is too damped to count as a plasmon. The lowest zero that is sharp, or has little loss, is the plasmon at 13.43 eV.", "For light polarised in the direction in which the crystal conducts best, the ε₂ of the transitions between bands is already over 1 at 0.3 eV, the lowest energy that is looked at, so no onset is given. A clear window, in which it stays under 1 just above the plasmon, is looked for only where the plasmon lies under 5 eV.", "At 633 nm, by axis, ε is −2.5 + 30i at 41° from c, 6.3 + 2.8i along b and 7.3 + 20i at 38° from a. Depending on the polarisation, the reflectance runs from 21 to 62%, a contrast of 40 points by the unrounded values.", "Between 0.5 and 5 eV, a small sphere of it in water absorbs with its most prominent peak at 1.20 eV, where its cross-section for each volume is 14 μm² per μm³ and ε is −2.9 + 3.5i for the polarisation that absorbs most. By 5 eV that cross-section has risen further, to 75. The sphere's plasmon needs ε₁ near −3.5 and a small ε₂.", "From 0.66 eV to 5.24 eV, ε₁ is negative for one polarisation and positive for another. But to count as hyperbolic it has to be larger in size than ε₂ in both, and no such range is 0.05 eV wide. Within that stretch it comes nearest at 1.00 eV, where ε is −8.9 + 6.0i along b and 20 + 22i nearly perpendicular to the bc plane."]}, "run_times": {"this_property": ["r²SCAN single point with independent-particle optics (11 atoms, 224 k-points, 112-point k-mesh for the optics, 161 bands, k·p interpolation between the k-points): 34 s on 16 vCPUs (AMD EPYC)."]}}